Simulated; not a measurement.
{"formula": "C8H8FNO2", "space_group": "P2_1/c", "property": "electric field gradients and quadrupole couplings", "method": {"name": "r²SCAN+rVV10", "program": "dft", "known_error": "In our tests on 74 crystals, 83 quadrupole couplings of various elements lay typically 10% from the measured ones, and within 25% four times in five, though small ones can be far off."}, "notes": ["The gradients are for atoms at rest. Vzz is the tensor's principal value of largest size. A coupling is the size of eQVzz/h, for the isotope's tabulated quadrupole moment Q (Stone, IAEA, INDC(NDS)-0833, 2021). A site's number counts its element's sites in the structure's order.", "Our tests had no ²H, and no ¹⁴N in a molecule. Where water or a CH₃, NH₃ or NH₄ group turns, a measured coupling is an average, and can be far smaller.", "The remaining notes are on the crystal's structure and ground state.", "In a crystal of molecules, the gap in r²SCAN+rVV10 was typically 35 to 45% narrower than by G₀W₀ in our tests."], "caution": "Some of these results are doubtful; see the notes after them.", "structure": {"cell": {"a": 15.44, "b": 4.785, "c": 9.867, "beta": 95.65}, "sites": [["C", "4e", 0.0809, 0.0809, 0.2026], ["C", "4e", 0.1149, 0.6283, 0.6255], ["C", "4e", 0.1356, 0.2327, 0.2956], ["C", "4e", 0.2036, 0.6774, 0.6433], ["C", "4e", 0.2245, 0.1802, 0.3107], ["C", "4e", 0.2603, 0.5283, 0.7348], ["C", "4e", 0.3564, 0.5858, 0.742], ["C", "4e", 0.3965, 0.1071, 0.14], ["H", "4e", 0.0117, 0.1246, 0.1908], ["H", "4e", 0.0743, 0.7444, 0.0539], ["H", "4e", 0.1098, 0.106, 0.8572], ["H", "4e", 0.2661, 0.1981, 0.8835], ["H", "4e", 0.3682, 0.6984, 0.2134], ["H", "4e", 0.3825, 0.6957, 0.9459], ["H", "4e", 0.3946, 0.1558, 0.4196], ["H", "4e", 0.4677, 0.578, 0.8714], ["O", "4e", 0.3824, 0.0399, 0.0164], ["O", "4e", 0.4366, 0.1818, 0.6868], ["N", "4e", 0.4016, 0.5441, 0.8799], ["F", "4e", 0.2364, 0.6182, 0.0694]], "relaxed_in": "r²SCAN+rVV10", "starting_structure": "a measured one from the Crystallography Open Database"}, "values": {"sites": {"C1": {"Vzz_1e21_V_per_m2": 2.83, "asymmetry": 0.17}, "C2": {"Vzz_1e21_V_per_m2": 2.08, "asymmetry": 0.32}, "C3": {"Vzz_1e21_V_per_m2": 2.59, "asymmetry": 0.13}, "C4": {"Vzz_1e21_V_per_m2": -4.25, "asymmetry": 0.9}, "C5": {"Vzz_1e21_V_per_m2": 2.99, "asymmetry": 0.19}, "C6": {"Vzz_1e21_V_per_m2": 1.77, "asymmetry": 0.75}, "C7": {"Vzz_1e21_V_per_m2": 3.32, "asymmetry": 0.47}, "C8": {"Vzz_1e21_V_per_m2": 3.73, "asymmetry": 0.14}, "H1": {"Vzz_1e21_V_per_m2": 2.89, "asymmetry": 0.06, "isotope": "2H", "quadrupole_coupling_size_MHz": 0.2, "highest_NQR_line_MHz": 0.153}, "H2": {"Vzz_1e21_V_per_m2": 2.9, "asymmetry": 0.06, "isotope": "2H", "quadrupole_coupling_size_MHz": 0.2, "highest_NQR_line_MHz": 0.153}, "H3": {"Vzz_1e21_V_per_m2": 2.93, "asymmetry": 0.07, "isotope": "2H", "quadrupole_coupling_size_MHz": 0.203, "highest_NQR_line_MHz": 0.156}, "H4": {"Vzz_1e21_V_per_m2": 2.73, "asymmetry": 0.08, "isotope": "2H", "quadrupole_coupling_size_MHz": 0.189, "highest_NQR_line_MHz": 0.146}, "H5": {"Vzz_1e21_V_per_m2": 2.51, "asymmetry": 0.06, "isotope": "2H", "quadrupole_coupling_size_MHz": 0.173, "highest_NQR_line_MHz": 0.133}, "H6": {"Vzz_1e21_V_per_m2": 2.56, "asymmetry": 0.07, "isotope": "2H", "quadrupole_coupling_size_MHz": 0.177, "highest_NQR_line_MHz": 0.135}, "H7": {"Vzz_1e21_V_per_m2": 2.34, "asymmetry": 0.06, "isotope": "2H", "quadrupole_coupling_size_MHz": 0.162, "highest_NQR_line_MHz": 0.124}, "H8": {"Vzz_1e21_V_per_m2": 2.31, "asymmetry": 0.06, "isotope": "2H", "quadrupole_coupling_size_MHz": 0.16, "highest_NQR_line_MHz": 0.122}, "O1": {"Vzz_1e21_V_per_m2": -11.8, "asymmetry": 0.66, "isotope": "17O", "quadrupole_coupling_size_MHz": 7.32, "highest_NQR_line_MHz": 2.05}, "O2": {"Vzz_1e21_V_per_m2": -12.7, "asymmetry": 0.46, "isotope": "17O", "quadrupole_coupling_size_MHz": 7.86, "highest_NQR_line_MHz": 2.27}, "N": {"Vzz_1e21_V_per_m2": 3.01, "asymmetry": 0.16, "Vzz_axis": "towards a neighbouring C", "isotope": "14N", "quadrupole_coupling_size_MHz": 1.49, "highest_NQR_line_MHz": 1.17}, "F": {"Vzz_1e21_V_per_m2": 27.4, "asymmetry": 0.17}}}, "ground_state": {"method": "r²SCAN+rVV10", "program": "dft", "energy_above_hull_meV_per_atom": 217, "magnetic_order": "none"}, "notes_on_the_results": {"notes": ["By Löwdin's projections, N's p orbital along the axis of Vzz holds 1.26 electrons, and the two across it 1.42 each on average. These counts move charge from anions to cations, so they compare only between sites with like neighbours, and to about 0.03 electron. In our tests an imbalance of under 0.2 electron followed the gradient poorly.", "Where the asymmetry is near 1, Vzz's sign and axis say little."]}, "run_times": {"this_property": ["r²SCAN+rVV10 single point with electric field gradients (80 atoms, 60 k-points): 22 s on 16 vCPUs (Intel Xeon).", "r²SCAN+rVV10 single point (80 atoms, 60 k-points): 36 s on 16 vCPUs (Intel Xeon).", "Together these used 15 vCPU-minutes."]}}